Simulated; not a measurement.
{"formula": "Nb5Se4", "space_group": "I4/m", "property": "surface energy and work function", "of": {"face": "(1 1 0)", "termination": "Se, with Nb at 0.13 Å beneath it as cut"}, "method": {"name": "r²SCAN on a slab", "program": "dft", "known_error": "In our r²SCAN tests, work functions were 0.2 eV too low on average and up to 0.7 (37 faces of 16 crystals), and five elements' mean surface energies within 21% of measurement; compounds' are untested."}, "notes": ["The surface stress is rough: in our test on one face of a metal, it went from 0.8 to 1.9 N/m with the mesh and the thickness.", "The cut breaks 8.2 Nb–Nb (3.20 Å) and 8.2 Nb–Se (2.61 Å) bonds per nm², for the two new faces together.", "The slab is bare and stoichiometric. A learned potential (PET-OMat) chose its cut and starting positions, from which r²SCAN relaxed it. A reconstruction may have been missed, and no other thickness was tried."], "values": {"surface_energy_J_per_m2": 0.6, "work_function_eV": 3.73, "tensile_surface_stress_averaged_over_directions_N_per_m": -0.9, "outer_atoms_move_out_from_slab_middle_A": {"Se": 0.02}}, "structure": {"cell": {"a": 9.943, "c": 3.45}, "sites": [["Nb", "2a", 0, 0, 0], ["Nb", "8h", 0.3048, 0.3737, 0], ["Se", "8h", 0.0589, 0.2809, 0]], "relaxed_in": "r²SCAN", "starting_structure": "a calculated one from the Materials Project", "slab": {"atoms": 18, "thickness_A": 14.1, "surface_cell": {"a": 3.45, "b": 7.24, "gamma": 76.2}}}, "ground_state": {"method": "r²SCAN", "program": "dft", "energy_above_hull_meV_per_atom": 12, "magnetic_order": "none"}, "run_times": {"this_property": ["The learned potential PET-OMat, screening and relaxations of candidate slabs, 3 runs (at most 112 atoms): from 46 s (1 face) to 2.8 min (14 faces) on 16 vCPUs (AMD EPYC), summing to 4.4 min.", "r²SCAN relaxation in a fixed cell, 3 runs (cell with vacuum): from 65 s (18 atoms, 55 k-points, 7 steps) to 14 min (36 atoms, 33 k-points, 7 steps) on 16 vCPUs (AMD EPYC), summing to 19 min.", "r²SCAN single point, 6 runs: from 20 s (9 atoms, 1,344 k-points) to 76 s (36 atoms, 64 k-points, cell with vacuum) on 16 vCPUs (AMD EPYC), summing to 4.8 min.", "Together these used 7.5 vCPU-hours.", "These runs were for 3 cuts of its faces together."]}}